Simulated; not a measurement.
{"molecule": "WHF", "what": "How fluorohydridotungsten ionises, takes up an electron and breaks into ions, in the gas", "formula": "HFW", "about": "Each species is calculated as one molecule in vacuum, in its lowest form found. Molecules are chosen to fill series, and some have never been made.", "series": ["The ions of MHF, in the gas", "The ions of WFX, in the gas", "The ions of WHX, in the gas", "The ions of WHₙF, in the gas", "The ions of WH₂₋ₙFₙ, in the gas", "The ions of WHFₙ, in the gas", "Ions by the loss of H from MHF, in the gas", "Ions by the loss of X from WFX, in the gas", "Ions by the loss of H from WHX, in the gas", "Ions by the loss of H from WHFₙ, in the gas", "Ions by the loss of F from MHF, in the gas", "Ions by the loss of F from WFX, in the gas", "Ions by the loss of X from WHX, in the gas", "Ions by the loss of F from WHₙF, in the gas", "Ions by the loss of F from WHFₙ, in the gas"], "method": {"program": "PySCF 2.15.1, with density fitting. Our own code converges most of its orbitals, by direct minimisation, moves the atoms, and does some of its sums in a faster order.", "structures": "Relaxed in ωB97X-D3(BJ) and def2-TZVP (def2-SVP on C and H past 12 atoms), with core potentials beyond Kr, and with diffuse s and p functions for an anion. Differences of its forces gave the harmonic vibrations. Hirshfeld's charges and spins rest on spherical, spin-restricted Hartree–Fock atoms in their ground configurations, with fractional fillings.", "search": "A neutral's shapes, conformers and spins were searched with the learned potential OrbMol-v2, and then with DFT. Each ion was relaxed in its likely spins, first in def2-SVP, from the neutral's structure, from forms that the potential proposed and, with up to 8 atoms, from stretched and bent ones. It's the lowest form that any start reached, even if its bonds changed. Other isomers weren't searched for, and may lie lower.", "energies": "Differences of single points on those structures, with all electrons and scalar relativity (X2C), in x2c-TZVPPall with diffuse s, p and d functions (on H, x2c-TZVPall with a diffuse s). Each electronic state is the lowest found in ωB97X-D3(BJ), and the other methods start from it. Open shells are unrestricted, and so is a singlet where that was found to lower it. The main method is ωB97M-V, whose VV10 term is added after convergence, and B2GP-PLYP is a double hybrid. Each species has the spin that is lowest in ωB97M-V, unless all three other functionals put another lower. PBE0, and r²SCAN more so, tend to spread a hole or an extra electron too widely, which makes such ions too stable. An anion counts only if it holds its electron, in ωB97M-V and at its own structure, since the energy of one that doesn't depends on the basis.", "CCSD(T)": "On BHandHLYP's determinant of the same state, in x2c-QZVPPall with diffuse s to f functions (on H, x2c-TZVPPall with diffuse s and p). The empty orbitals are cut to the natural ones with fillings over about 10⁻⁴, and MP2 adds the rest. The valence is correlated, with the outer core of groups 1 to 12 and the filled d shell of groups 13 and 14. It isn't extrapolated to a complete basis.", "shared_terms": "Every method's value includes the same spin–orbit shift, from two-component X2C with Boettger's screening, in a split-valence basis, with 30% exact and 70% non-collinear Slater exchange, whose spin part is scaled where a transition metal's spin would otherwise change. In tests that scaling itself lowered a state by up to 0.14 eV (2% of an ionisation energy), and which states had it isn't recorded. The shift can also miss much of a degenerate level's lowering, which matters most in small radicals of heavy metals. Adiabatic values and thresholds are for 0 K, with the same unscaled zero-point energies. Vertical ones have none. An affinity is positive where the anion lies below the neutral.", "neutrals_whose_search_was_refined_in_PBE0-D3(BJ)_in_dft": ["WF"]}, "checks_against_measurements": ["On 24 measured vertical ionisation energies of transition metals' compounds (d⁰ and d¹⁰ halides and oxides, metallocenes and two carbonyls), ωB97M-V is off by a mean of 0.22 eV (2.3%), which passes the limit of 5% that was set beforehand, as do its trends. It had no case like this one, so this counts as unchecked.", "On 23 measured adiabatic ionisation energies of transition metals' compounds (small oxides, carbonyls, Cp compounds and three monofluorides), ωB97M-V is off by a mean of 0.22 eV (2.9%), which passes the limit of 5% that was set beforehand, as do its trends. It had no case like this one, so this counts as unchecked.", "On 36 measured adiabatic electron affinities of transition metals' compounds (mostly oxides and carbonyls, with only two halides), ωB97M-V is off by a mean of 0.20 eV (9.8%), which passes the limit of 12% that was set beforehand, as do its trends. It had no case like this one, so this counts as unchecked.", "On 14 measured vertical detachment energies (two thirds of them of metal halides' closed-shell anions), ωB97M-V is off by a mean of 0.13 eV (2.7%), but that is too few to judge. It gave no value for 1 more. Its mean signed error is -2.0%, and its largest is 0.22 eV. Its differences between related molecules are 17% off, and 5 of the 5 that are clearly not zero have the right sign. The other methods' mean errors are PBE0-D3(BJ) 11.1% on 14, r²SCAN-D4 15.0% on 14, B2GP-PLYP-D3(BJ) 5.4% on 14, CCSD(T) 1.2% on 14.", "On 16 measured thresholds of dissociative ionisation (of halomethanes, three hydrides and three carbonyls), ωB97M-V is off by a mean of 0.25 eV (2.1%), which passes the limit of 3% that was set beforehand, as do its trends. It had no case like this one, so this counts as unchecked.", "Vertical affinities and the other thresholds have no check of their own."], "check_of_the_search": "120 of these molecules, of up to 25 atoms, were drawn at random and calculated again from other starts, with twice the search. Of 63 main-group ones, 59 kept their ionisation energies and adiabatic affinity within 0.05 eV (about 0.5% of an ionisation energy), and in 1 a value changed by over 0.2 eV or only one search found the ion. Of 57 with a transition metal, 54 kept their ionisation energies and adiabatic affinity within 0.05 eV (about 0.5% of an ionisation energy), and in none a value changed by over 0.2 eV or only one search found the ion.", "check_in_a_second_code": "Psi4 1.11 repeated ωB97M-V's single points for 56 small molecules drawn at random, from its own first guess and with no search for the electronic state. Of 99 adiabatic ionisation energies and affinities, 88 agree within 0.02 eV (about 0.2% of an ionisation energy, or 1% of an affinity), and 9 differ by over 0.1 eV. In 8 of those Psi4's total energies are the higher, as they would be if it stopped in a higher state. The median difference is 0.3 meV. ", "doubts": ["Some of these results are doubtful; see the notes after them."], "ionisation": {"vertical_ionisation_energy": {"eV": {"ωB97M-V": 8.48, "PBE0-D3(BJ)": 8.58, "r²SCAN-D4": 8.55, "B2GP-PLYP-D3(BJ)": 8.44, "CCSD(T)": 8.47}, "agreement": "They agree on its sign, and span 0.14 eV (2% of ωB97M-V's).", "of_which_eV": {"spin–orbit": -0.06}}, "adiabatic_ionisation_energy": {"eV": {"ωB97M-V": 8.26, "PBE0-D3(BJ)": 8.35, "r²SCAN-D4": 8.33, "B2GP-PLYP-D3(BJ)": 8.24, "CCSD(T)": 8.3}, "agreement": "They agree on its sign, and span 0.11 eV (1% of ωB97M-V's).", "of_which_eV": {"zero-point": 0.02, "spin–orbit": -0.06}}, "the_ion's_relaxation_from_the_neutral's_structure_in_ωB97M-V_eV": -0.23, "the_orbital_that_is_emptied_in_ωB97M-V": {"percent_on": {"W 5d": 85, "F 2p": 10, "beyond the free atoms' filled and partly filled shells": 5}, "rms_radius_Å": 1.3, "without_that_electron_it_is_a": "quartet"}}, "attachment": {"vertical_electron_affinity": {"eV": {"ωB97M-V": 1.13, "PBE0-D3(BJ)": 0.94, "r²SCAN-D4": 0.92, "B2GP-PLYP-D3(BJ)": 1.0, "CCSD(T)": 1.15}, "agreement": "They agree on its sign, and span 0.23 eV (20% of ωB97M-V's).", "of_which_eV": {"spin–orbit": 0.2}}, "adiabatic_electron_affinity": {"eV": {"ωB97M-V": 1.25, "PBE0-D3(BJ)": 1.0, "r²SCAN-D4": 0.94, "B2GP-PLYP-D3(BJ)": 1.12, "CCSD(T)": 1.25}, "agreement": "They agree on its sign, and span 0.31 eV (25% of ωB97M-V's).", "of_which_eV": {"zero-point": 0.03, "spin–orbit": 0.2}}, "anion's_vertical_detachment_energy": {"eV": {"ωB97M-V": 1.39, "PBE0-D3(BJ)": 1.15, "r²SCAN-D4": 1.1, "B2GP-PLYP-D3(BJ)": 1.25, "CCSD(T)": 1.36}, "agreement": "They agree on its sign, and span 0.29 eV (21% of ωB97M-V's).", "of_which_eV": {"spin–orbit": 0.21}}, "the_ion's_relaxation_from_the_neutral's_structure_in_ωB97M-V_eV": -0.09, "the_extra_electron's_orbital_in_the_relaxed_anion_in_ωB97M-V": {"percent_on": {"W 6s": 58, "W 5d": 30, "beyond the free atoms' filled and partly filled shells": 9}, "rms_radius_Å": 2.1, "without_that_electron_it_is_a": "quintet"}}, "breaking": {"a_threshold_is": "The least energy that an electron has to bring, for two parts at rest in their lowest forms. An ion can appear later than that, since no barrier or rate of breaking is calculated, and attachment happens only at the molecule's resonances, which aren't calculated either. A negative threshold means that the step gives out energy. To break a bond into neutrals or an ion pair, an electron usually has to excite the molecule first, which can take several eV more than the energy given. Only the breaks that are listed were calculated, and another, such as one within a ligand or the loss of H2 or HX, may need less.", "breaks": [{"parts": [{"species": "WF", "name": "tungsten monofluoride", "spins": {"WF": "sextet", "WF⁺": "quintet", "WF⁻": "quintet"}, "in_ωB97M-V_eV": {"adiabatic ionisation energy": 7.97, "adiabatic electron affinity": 1.36}}, {"species": "H", "name": "hydrogen atom", "spins": {"H": "doublet", "H⁺": "singlet", "H⁻": "singlet"}, "in_ωB97M-V_eV": {"adiabatic ionisation energy": 13.45, "adiabatic electron affinity": 0.76}}], "thresholds": [{"bond dissociation energy at 0 K": "WHF → WF + H", "eV": {"ωB97M-V": 3.13, "PBE0-D3(BJ)": 2.99, "r²SCAN-D4": 3.05, "B2GP-PLYP-D3(BJ)": 3.07, "CCSD(T)": 3.06}, "agreement": "They agree on its sign, and span 0.14 eV (4% of ωB97M-V's).", "of_which_eV": {"zero-point": -0.15, "spin–orbit": 0.02}}, {"dissociative ionisation": "e⁻ + WHF → WF⁺ + H + 2 e⁻", "eV": {"ωB97M-V": 11.1, "PBE0-D3(BJ)": 11.07, "r²SCAN-D4": 11.15, "B2GP-PLYP-D3(BJ)": 11.0, "CCSD(T)": 11.06}, "agreement": "They agree on its sign, and span 0.15 eV (1% of ωB97M-V's).", "of_which_eV": {"zero-point": -0.14, "spin–orbit": -0.1}, "dissociation_energy_of_WHF⁺_into_these_in_ωB97M-V_eV": 2.83}, {"dissociative ionisation": "e⁻ + WHF → WF + H⁺ + 2 e⁻", "eV": {"ωB97M-V": 16.58, "PBE0-D3(BJ)": 16.63, "r²SCAN-D4": 16.66, "B2GP-PLYP-D3(BJ)": 16.65, "CCSD(T)": 16.66}, "agreement": "They agree on its sign, and span 0.08 eV (0% of ωB97M-V's).", "of_which_eV": {"zero-point": -0.15, "spin–orbit": 0.02}, "dissociation_energy_of_WHF⁺_into_these_in_ωB97M-V_eV": 8.32}, {"dissociative attachment": "e⁻ + WHF → WF⁻ + H", "eV": {"ωB97M-V": 1.77, "PBE0-D3(BJ)": 1.95, "r²SCAN-D4": 2.08, "B2GP-PLYP-D3(BJ)": 1.83, "CCSD(T)": 1.72}, "agreement": "They agree on its sign, and span 0.36 eV (20% of ωB97M-V's).", "of_which_eV": {"zero-point": -0.16, "spin–orbit": 0.0}, "dissociation_energy_of_WHF⁻_into_these_in_ωB97M-V_eV": 3.02}, {"dissociative attachment": "e⁻ + WHF → WF + H⁻", "eV": {"ωB97M-V": 2.36, "PBE0-D3(BJ)": 2.41, "r²SCAN-D4": 2.37, "B2GP-PLYP-D3(BJ)": 2.56, "CCSD(T)": 2.34}, "agreement": "They agree on its sign, and span 0.22 eV (9% of ωB97M-V's).", "of_which_eV": {"zero-point": -0.15, "spin–orbit": 0.02}, "dissociation_energy_of_WHF⁻_into_these_in_ωB97M-V_eV": 3.62}, {"ion pair": "e⁻ + WHF → WF⁺ + H⁻ + e⁻", "eV": {"ωB97M-V": 10.33, "PBE0-D3(BJ)": 10.49, "r²SCAN-D4": 10.47, "B2GP-PLYP-D3(BJ)": 10.49, "CCSD(T)": 10.34}, "agreement": "They agree on its sign, and span 0.16 eV (2% of ωB97M-V's).", "of_which_eV": {"zero-point": -0.14, "spin–orbit": -0.1}}]}, {"parts": [{"species": "WH", "name": "tungsten monohydride", "spins": {"WH": "sextet", "WH⁺": "quintet", "WH⁻": "quintet"}, "in_ωB97M-V_eV": {"adiabatic ionisation energy": 7.92, "adiabatic electron affinity": 0.99}}, {"species": "F", "name": "fluorine atom", "spins": {"F": "doublet", "F⁺": "triplet", "F⁻": "singlet"}, "in_ωB97M-V_eV": {"adiabatic ionisation energy": 17.43, "adiabatic electron affinity": 3.34}}], "thresholds": [{"bond dissociation energy at 0 K": "WHF → WH + F", "eV": {"ωB97M-V": 5.71, "PBE0-D3(BJ)": 5.49, "r²SCAN-D4": 5.67, "B2GP-PLYP-D3(BJ)": 5.69, "CCSD(T)": 5.59}, "agreement": "They agree on its sign, and span 0.22 eV (4% of ωB97M-V's).", "of_which_eV": {"zero-point": -0.07, "spin–orbit": 0.07}}, {"dissociative ionisation": "e⁻ + WHF → WH⁺ + F + 2 e⁻", "eV": {"ωB97M-V": 13.63, "PBE0-D3(BJ)": 13.61, "r²SCAN-D4": 13.88, "B2GP-PLYP-D3(BJ)": 13.59, "CCSD(T)": 13.57}, "agreement": "They agree on its sign, and span 0.31 eV (2% of ωB97M-V's).", "of_which_eV": {"zero-point": -0.07, "spin–orbit": -0.16}, "dissociation_energy_of_WHF⁺_into_these_in_ωB97M-V_eV": 5.37}, {"dissociative ionisation": "e⁻ + WHF → WH + F⁺ + 2 e⁻", "eV": {"ωB97M-V": 23.14, "PBE0-D3(BJ)": 22.92, "r²SCAN-D4": 23.2, "B2GP-PLYP-D3(BJ)": 23.06, "CCSD(T)": 22.92}, "agreement": "They agree on its sign, and span 0.28 eV (1% of ωB97M-V's).", "of_which_eV": {"zero-point": -0.07, "spin–orbit": 0.07}, "dissociation_energy_of_WHF⁺_into_these_in_ωB97M-V_eV": 14.88}, {"dissociative attachment": "e⁻ + WHF → WH⁻ + F", "eV": {"ωB97M-V": 4.72, "PBE0-D3(BJ)": 4.74, "r²SCAN-D4": 4.93, "B2GP-PLYP-D3(BJ)": 4.85, "CCSD(T)": 4.58}, "agreement": "They agree on its sign, and span 0.35 eV (7% of ωB97M-V's).", "of_which_eV": {"zero-point": -0.09, "spin–orbit": -0.11}, "dissociation_energy_of_WHF⁻_into_these_in_ωB97M-V_eV": 5.98}, {"dissociative attachment": "e⁻ + WHF → WH + F⁻", "eV": {"ωB97M-V": 2.38, "PBE0-D3(BJ)": 2.27, "r²SCAN-D4": 2.39, "B2GP-PLYP-D3(BJ)": 2.33, "CCSD(T)": 2.25}, "agreement": "They agree on its sign, and span 0.14 eV (6% of ωB97M-V's).", "of_which_eV": {"zero-point": -0.07, "spin–orbit": 0.07}, "dissociation_energy_of_WHF⁻_into_these_in_ωB97M-V_eV": 3.63}, {"ion pair": "e⁻ + WHF → WH⁺ + F⁻ + e⁻", "eV": {"ωB97M-V": 10.3, "PBE0-D3(BJ)": 10.39, "r²SCAN-D4": 10.59, "B2GP-PLYP-D3(BJ)": 10.23, "CCSD(T)": 10.23}, "agreement": "They agree on its sign, and span 0.36 eV (3% of ωB97M-V's).", "of_which_eV": {"zero-point": -0.07, "spin–orbit": -0.16}}]}], "notes": ["In ωB97M-V the lowest dissociative ionisation here is e⁻ + WHF → WF⁺ + H + 2 e⁻, at 11.10 eV. It's the lowest in the other methods too.", "In ωB97M-V the lowest dissociative attachment here is e⁻ + WHF → WF⁻ + H, at 1.77 eV. It's the lowest in the other methods too."]}, "structures": [{"species": "WHF", "spin": "quintet", "⟨S²⟩_in_ωB97M-V": 6.01, "spins_relaxed": ["singlet", "triplet", "quintet"], "starts_relaxed": {"by the learned potential": 30, "by DFT": 15}, "in_ωB97X-D3(BJ)": {"parts": [{"part": "W", "count": 1, "Hirshfeld_charge_e": 0.38, "Hirshfeld_spin": 3.86}, {"part": "H", "count": 1, "distances_Å": {"W–H": 1.727}, "Hirshfeld_charge_e": -0.13, "Hirshfeld_spin": 0.04}, {"part": "F", "count": 1, "distances_Å": {"W–F": 1.881}, "Hirshfeld_charge_e": -0.25, "Hirshfeld_spin": 0.1}], "angles_degrees": {"F–W–H": [123]}, "zero_point_energy_eV": 0.192, "harmonic_wavenumbers_cm⁻¹": "492 657 1953", "atoms_Å": "W 0.000 0.000 0.000; H -0.359 -1.686 0.100; F 1.486 0.791 0.840"}}, {"species": "WHF⁺", "spin": "quartet", "⟨S²⟩_in_ωB97M-V": 3.76, "spins_relaxed": ["doublet", "quartet", "sextet"], "starts_relaxed": {"by the learned potential": 60, "by DFT": 18}, "in_ωB97X-D3(BJ)": {"parts": [{"part": "W", "count": 1, "Hirshfeld_charge_e": 1.09, "Hirshfeld_spin": 2.93}, {"part": "H", "count": 1, "distances_Å": {"W–H": 1.683}, "Hirshfeld_charge_e": -0.03, "Hirshfeld_spin": 0.01}, {"part": "F", "count": 1, "distances_Å": {"W–F": 1.783}, "Hirshfeld_charge_e": -0.07, "Hirshfeld_spin": 0.05}], "angles_degrees": {"F–W–H": [116]}, "zero_point_energy_eV": 0.213, "harmonic_wavenumbers_cm⁻¹": "523 797 2108", "atoms_Å": "W 0.000 0.000 0.000; H -0.209 -1.660 0.180; F 1.476 0.683 0.730"}}, {"species": "WHF⁻", "spin": "quartet", "⟨S²⟩_in_ωB97M-V": 3.81, "spins_relaxed": ["doublet", "quartet", "sextet"], "electronic_energies_of_other_low_spins_over_this_one_eV": {"sextet": {"ωB97M-V": 0.23, "PBE0-D3(BJ)": -0.09, "r²SCAN-D4": -0.13, "B2GP-PLYP-D3(BJ)": 0.13}}, "starts_relaxed": {"by the learned potential": 44, "by DFT": 23}, "in_ωB97X-D3(BJ)": {"parts": [{"part": "W", "count": 1, "Hirshfeld_charge_e": -0.44, "Hirshfeld_spin": 2.91}, {"part": "H", "count": 1, "distances_Å": {"W–H": 1.773}, "Hirshfeld_charge_e": -0.22, "Hirshfeld_spin": 0.03}, {"part": "F", "count": 1, "distances_Å": {"W–F": 1.934}, "Hirshfeld_charge_e": -0.34, "Hirshfeld_spin": 0.06}], "angles_degrees": {"F–W–H": [140]}, "zero_point_energy_eV": 0.164, "harmonic_wavenumbers_cm⁻¹": "361 564 1726", "atoms_Å": "W 0.000 0.000 0.000; H -0.685 -1.633 -0.098; F 1.471 0.945 0.827"}}], "notes_on_the_results": {"doubts": ["The methods disagree on the spin of WHF⁻: the sextet is lower in PBE0-D3(BJ) and r²SCAN-D4, by up to 0.13 eV. The relaxed WHF⁻ is taken as the quartet in every method.", "In the reference determinant of B2GP-PLYP-D3(BJ), WH⁻ is a mixture of spins (⟨S²⟩ is 6.48, against 6.00 for a pure quintet), which makes B2GP-PLYP-D3(BJ) less sure.", "In the reference determinant of B2GP-PLYP-D3(BJ), WHF⁻ at the neutral's structure is a mixture of spins (⟨S²⟩ is 4.13, against 3.75 for a pure quartet), which makes B2GP-PLYP-D3(BJ) less sure."]}, "run_times": ["search over shapes, conformers and spins, with the learned potential OrbMol-v2, 2 runs (2 to 3 atoms): 12 to 14 s each on 4 vCPUs (AMD EPYC, Intel Xeon).", "ωB97X-D3(BJ) relaxations of a neutral species, with its vibrations, and its single points in four functionals and with spin–orbit coupling, and its ions at that structure, its Hartree–Fock orbitals and its dipole in small fields, in PySCF, 5 runs (1 to 3 atoms): 6 to 321 s each on 4 vCPUs (AMD EPYC).", "CCSD(T) in a quadruple-zeta basis, in PySCF, 6 runs (2 to 3 atoms): 55 to 205 s each on 8 vCPUs (AMD EPYC, Intel Xeon).", "search over the ions' shapes, conformers and spins, with the learned potential OrbMol-v2 (3 atoms): 29 s on 4 vCPUs (AMD EPYC).", "ωB97X-D3(BJ) relaxations of a cation, with its vibrations, and its single points in four functionals and with spin–orbit coupling, in PySCF, 5 runs (1 to 3 atoms): 4 to 276 s each on 4 vCPUs (AMD EPYC).", "ωB97X-D3(BJ) relaxations of an anion, with its vibrations, and its single points in four functionals and with spin–orbit coupling, in PySCF, 5 runs (1 to 3 atoms): 4 to 441 s each on 4 vCPUs (AMD EPYC).", "CCSD(T) in a quadruple-zeta basis, in PySCF, 9 runs (1 to 2 atoms): 4 to 96 s each on 4 vCPUs (AMD EPYC)."]}